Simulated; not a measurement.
{"formula": "AgBi2TeO8", "space_group": "C2/m", "property": "orbital make-up of the electronic states", "method": {"name": "r²SCAN, with Löwdin's projections of the states", "program": "our DFT code", "known_error": "In our tests on 61 crystals, our DFT code and VASP agreed within 0.05 eV on a centre and 1 point on a share nine times in ten, but another choice of orbitals often changes a share by 10 to 60% of itself, and typically moves a centre by 0.1 eV, or by 0.3 for an early metal's d and 0.7 for a metal's p."}, "notes": ["Our DFT code projects the states on free atoms' orbitals, made orthogonal by Löwdin's method, and our own script averages over energy, so counts and shares are approximate.", "A shell's centre is the mean energy of the middle 80% of its filled states, over all its element's atoms, and its marks are the means around their 10% and 90% points. Its count includes its share of the bonds, so a formally empty shell has one too.", "What a shell has below the lowest energy that is counted, as in the 2s bands of N, O and F, is left out, so its count can be short.", "Energies are from the Fermi level, and states are counted down to −12 eV, or −17 for Bi 6s and Te 5s. A shell may have gaps between its marks, so its centre is a mean and needn't be a level. Weight in a distant band can pull a mark far out, and the centre too.", "Densities of states are of both spins, and are converged to about 5%, except beside narrow peaks and in dips. Those at the Fermi level are averaged over about 0.1 eV, so beside a steep edge they take in its tail.", "The rest of the states lies in shells that aren't named, such as most elements' outer s, or in no orbital, as between the atoms. Most metals' empty p shells aren't projected on, so their neighbours' counts and shares take in part of that weight.", "These states are calculated without spin–orbit coupling, which would split Bi 6p and Te 5p."], "values": {"filled_shells": {"Ag 4d": {"electrons_per_atom": 9.2, "centre_eV": -4.04, "lower_mark_eV": -6.1, "upper_mark_eV": -1.7}, "Bi 6s": {"electrons_per_atom": 1.6, "centre_eV": -8.8, "lower_mark_eV": -11.3, "upper_mark_eV": -1.0}, "Bi 6p": {"electrons_per_atom": 1.2, "centre_eV": -5.02, "lower_mark_eV": -7.2, "upper_mark_eV": -2.6}, "Te 5s": {"electrons_per_atom": 0.7, "centre_eV": -10.55, "lower_mark_eV": -12.0, "upper_mark_eV": -6.7}, "Te 5p": {"electrons_per_atom": 1.3, "centre_eV": -6.32, "lower_mark_eV": -8.0, "upper_mark_eV": -3.6}, "O 2p": {"electrons_per_atom": 5.0, "centre_eV": -3.48, "lower_mark_eV": -7.1, "upper_mark_eV": -1.5}}, "states_at_the_fermi_level_per_eV_per_atom": 0.28, "mean_states_per_eV_per_atom_in_ranges_from_the_fermi_level": {"−1.5 to 0 eV": 0.28, "−0.3 to 0 eV": 0.23, "0 to 0.3 eV": 0.25, "0 to 1.5 eV": 0.17}, "shares_at_the_fermi_level_percent": {"O 2p": 62, "Bi 6s": 18, "Ag 4d": 11, "Bi 6p": 2, "Te 5p": 1, "Te 5s": 1, "the rest": 5}, "states_at_the_fermi_level_per_eV_per_atom_of_its_element": {"Ag 4d": 0.35, "Bi 6s": 0.3, "Bi 6p": 0.036, "Te 5s": 0.023, "Te 5p": 0.036, "O 2p": 0.26}}, "structure": {"cell": {"a": 7.071, "b": 6.807, "c": 6.977, "beta": 95.6}, "sites": [["Ag", "2a", 0, 0, 0], ["Bi", "4i", 0.4853, 0, 0.2476], ["Te", "2c", 0, 0, 0.5], ["O", "4g", 0, 0.2977, 0], ["O", "4h", 0, 0.2867, 0.5], ["O", "4i", 0.1559, 0, 0.2791], ["O", "4i", 0.207, 0, 0.6954]], "relaxed_in": "r²SCAN", "starting_structure": "a calculated one from the Alexandria database"}, "ground_state": {"method": "r²SCAN", "program": "our DFT code", "energy_above_hull_meV_per_atom": 104, "magnetic_order": "none"}, "notes_on_the_results": {"notes": ["Within 1.5 eV of the Fermi level the density of states, per eV and atom and averaged over about 0.1 eV, is highest (0.77) at the lower end of that range. Within 1.5 eV of the Fermi level it is lowest (0.000) at the upper end of that range."]}, "run_times": {"this_property": ["Our DFT code, r²SCAN single point with density of states (12 atoms, 245 k-points, 1,960-point k-mesh for the density of states): 42 s on 16 vCPUs (AMD EPYC)."]}}